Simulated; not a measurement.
{"formula": "BaIrGa6", "space_group": "P4/mmm", "property": "relaxed structure and formation energy", "method": {"name": "r²SCAN", "program": "dft", "known_error": "On alloys and other crystals with few anions or none in our tests, it missed measured formation enthalpies by 0.05 eV per atom and volumes by 1.5% on average. Its competing phases and elements may have used any of our builds. Put on one zero, their energies agreed within 0.13 meV per atom in nine of ten, but about one magnetic run in fifty ended in another state."}, "notes": ["A learned potential took the relaxation's first steps, and DFT finished it. No distortion of lower symmetry was looked for, except any that an order of spins or orbitals brings, so the crystal may be unstable against one.", "The values with spin–orbit coupling rest on a further run, with no atom moved. All the others leave it out.", "The hull is built from a list of measured and predicted phases of these elements, in the same method. Most of those were relaxed by a learned potential and then loosely by DFT, which in a few left the potential's cell as it was.", "In our tests the cohesive energies of 22 transition metals missed by 0.4 eV per atom on average, and a compound carries its elements' errors in proportion.", "The states at the Fermi level are averaged over about 0.1 eV.", "A label such as Ga1 counts that element's sites, in the structure's order.", "The formation energy is relative to bcc Ba, fcc Ir and α-Ga.", "Our list of phases has no other structure of this formula, so none was compared."], "values": {"formation_energy_eV_per_atom": -0.479, "energy_above_hull_meV_per_atom": 26, "cohesive_energy_eV_per_atom": 3.75, "band_gap_eV": 0.0, "states_at_fermi_level_per_eV_per_atom": 0.35, "unenhanced_sommerfeld_coefficient_mJ_per_K2_per_mol_of_atoms": 0.83, "density_g_per_cm3": 7.77, "volume_Å3_per_atom": 19.98, "magnetic_order": "none", "formation_energy_with_spin_orbit_eV_per_atom": -0.475, "band_gap_with_spin_orbit_eV": 0.0, "states_at_fermi_level_with_spin_orbit_per_eV_per_atom": 0.36, "dimensions_of_bonding": 3, "is_polar": false, "nearest_neighbours_Å": {"Ga–Ga": 2.57, "Ir–Ga": 2.58, "Ba–Ga": 3.36}, "neighbours": {"Ba": "16 Ga (8 at 3.36 and 8 at 3.55 Å)", "Ir": "8 Ga at 2.58 Å [cube]", "Ga1": "5 Ga (1 at 2.57 and 4 at 2.67 Å) and 4 Ba at 3.36 Å", "Ga2": "2 Ir at 2.58 Å, 7 Ga (2 at 2.67, 1 at 2.68 and 4 at 3.11 Å) and 2 Ba at 3.55 Å"}, "lowest_mixture_of_other_formulas": [{"formula": "BaGa4", "space_group": "I4/mmm", "share_of_atoms": 0.625, "formation_energy_eV_per_atom": -0.509, "structure_is_from": "the Materials Project"}, {"formula": "IrGa2", "space_group": "Cmcm", "share_of_atoms": 0.375, "formation_energy_eV_per_atom": -0.499, "structure_is_from": "the Materials Project"}], "energy_above_that_mixture_meV_per_atom": 26}, "structure": {"cell": {"a": 4.396, "c": 8.27}, "sites": [["Ba", "1a", 0, 0, 0], ["Ir", "1b", 0, 0, 0.5], ["Ga", "2h", 0.5, 0.5, 0.1552], ["Ga", "4i", 0, 0.5, 0.3377]], "relaxed_in": "r²SCAN", "before_relaxation": {"source": "a calculated one from the Alexandria database", "space_group": "P4/mmm", "cell": {"a": 4.448, "c": 8.333}, "sites": [["Ba", "1a", 0, 0, 0], ["Ir", "1b", 0, 0, 0.5], ["Ga", "2h", 0.5, 0.5, 0.1535], ["Ga", "4i", 0, 0.5, 0.3367]]}}, "notes_on_the_results": {"notes": ["The relaxed crystal is itself among the listed phases, one from Alexandria.", "No moments survive from a start with parallel spins."]}, "run_times": {"relaxation_and_ground_state": ["The learned potential PET-MAD, first guess at the structure, which DFT may not use (8 atoms): 17 s on 4 vCPUs (AMD EPYC).", "r²SCAN single point, 4 runs (8 atoms): from 10 s (75 k-points, spin-polarised) to 16 s (512 k-points) on 4 vCPUs (AMD EPYC), summing to 52 s.", "r²SCAN relaxation (8 atoms, 216 k-points, 5 steps): 18 s on 4 vCPUs (AMD EPYC).", "r²SCAN single point with band energies (8 atoms, 294 k-points, bands at 148 k-points): 23 s on 4 vCPUs (AMD EPYC).", "r²SCAN single point with density of states (8 atoms, 128 k-points, 1,024-point k-mesh for the density of states): 22 s on 4 vCPUs (AMD EPYC).", "r²SCAN+SOC single point with density of states (8 atoms, 128 k-points, 1,024-point k-mesh for the density of states): 17 s on 16 vCPUs (AMD EPYC).", "Together these used 13 vCPU-minutes."]}}